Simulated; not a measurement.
{"formula": "Sc2Ni2Rh4B", "space_group": "I4/mmm", "property": "relaxed structure and formation energy", "method": {"name": "r²SCAN", "program": "dft", "known_error": "On magnetic metals in our tests, it missed measured formation enthalpies by 0.08 eV per atom and volumes by 2% on average. Its competing phases and elements may have used any of our builds. Put on one zero, their energies agreed within 0.13 meV per atom in nine of ten, but about one magnetic run in fifty ended in another state."}, "notes": ["A learned potential took the relaxation's first steps, and DFT finished it. No distortion of lower symmetry was looked for, except any that an order of spins or orbitals brings, so the crystal may be unstable against one.", "The hull is built from a list of measured and predicted phases of these elements, in the same method. Most of those were relaxed by a learned potential and then loosely by DFT, which in a few left the potential's cell as it was.", "In our tests the cohesive energies of 22 transition metals missed by 0.4 eV per atom on average, and a compound carries its elements' errors in proportion.", "The states at the Fermi level are averaged over about 0.1 eV.", "Our list of phases has no other structure of this formula, so none was compared.", "r²SCAN can give a metal moments that are too large, or that the real one lacks, and can choose the wrong order."], "structure": {"cell": {"a": 5.645, "c": 7.539}, "sites": [["Sc", "4d", 0, 0.5, 0.25], ["Ni", "4e", 0, 0, 0.262], ["Rh", "8h", 0.2576, 0.2576, 0], ["B", "2a", 0, 0, 0]], "relaxed_in": "r²SCAN", "before_relaxation": {"source": "a calculated one from the Alexandria database", "space_group": "I4/mmm", "cell": {"a": 5.69, "c": 7.623}, "sites": [["Sc", "4d", 0, 0.5, 0.25], ["Ni", "4e", 0, 0, 0.2605], ["Rh", "8h", 0.258, 0.258, 0], ["B", "2a", 0, 0, 0]]}}, "values": {"formation_energy_eV_per_atom": -0.741, "energy_above_hull_meV_per_atom": 0, "cohesive_energy_eV_per_atom": 5.78, "band_gap_eV": 0.0, "states_at_fermi_level_per_eV_per_atom": 0.43, "unenhanced_sommerfeld_coefficient_mJ_per_K2_per_mol_of_atoms": 1.01, "density_g_per_cm3": 8.71, "volume_Å3_per_atom": 13.35, "magnetic_order": "ferromagnetic", "kind_of_order_is_decided_in_this_method": true, "net_moment_μB_per_formula_unit": 1.82, "dimensions_of_bonding": 3, "is_polar": false, "nearest_neighbours_Å": {"Ni–B": 1.98, "Rh–B": 2.06, "Sc–Rh": 2.75}, "neighbours": {"Sc": "8 Rh at 2.75 Å and 4 Ni at 2.82 Å [cuboctahedron]", "Ni": "1 B at 1.98 Å, 8 Rh (4 at 2.64 and 4 at 2.85 Å) and 4 Sc at 2.82 Å", "Rh": "1 B at 2.06 Å, 4 Ni (2 at 2.64 and 2 at 2.85 Å), 4 Rh (2 at 2.74 and 2 at 2.91 Å) and 4 Sc at 2.75 Å", "B": "2 Ni at 1.98 Å and 4 Rh at 2.06 Å [BNi₂Rh₄ octahedron]"}, "shortest_distances_of_other_pairs_Å": {"Ni–Ni": 3.59, "Sc–Sc": 3.77}, "lowest_mixture_of_other_formulas": [{"formula": "Sc2Rh6B", "space_group": "Fm-3m", "share_of_atoms": 0.556, "formation_energy_eV_per_atom": -0.808, "structure_is_from": "OQMD"}, {"formula": "Sc3Ni20B6", "space_group": "Fm-3m", "share_of_atoms": 0.239, "formation_energy_eV_per_atom": -0.429, "structure_is_from": "the Materials Project"}, {"formula": "ScRh", "space_group": "Pm-3m", "share_of_atoms": 0.148, "formation_energy_eV_per_atom": -1.075, "structure_is_from": "the Materials Project"}, {"formula": "Ni", "share_of_atoms": 0.058}], "energy_above_that_mixture_meV_per_atom": -31}, "notes_on_the_results": {"notes": ["The formation energy is relative to hcp Sc (ferromagnetic in r²SCAN, unlike the real metal; the moments lower that metal by about 40 meV per Sc atom), ferromagnetic fcc Ni, fcc Rh and α-rhombohedral B.", "The relaxed crystal is itself among the listed phases, one from Alexandria."]}, "run_times": {"relaxation_and_ground_state": ["The learned potential PET-OMat, first guess at the structure, which DFT may not use (9 atoms): 10 s on 4 vCPUs (AMD EPYC).", "r²SCAN single point, 11 runs (9 atoms): from 7 s (7×7×7 k-mesh, light settings) to 45 s (9×9×9 k-mesh, spin-polarised) on 4 vCPUs (AMD EPYC), summing to 3.5 min.", "r²SCAN single point, 4 runs (spin-polarised, light settings): from 30 s (9 atoms, 7×7×7 k-mesh) to 36 s (18 atoms, 256 k-points) on 16 vCPUs (AMD EPYC), summing to 2.2 min.", "r²SCAN relaxation, 3 runs (9 atoms, spin-polarised): from 14 s (7×7×7 k-mesh, 5 steps) to 33 s (9×9×9 k-mesh, 4 steps) on 16 vCPUs (AMD EPYC), summing to 63 s.", "r²SCAN single point, 3 runs (18 atoms, 150 k-points, spin-polarised, light settings): 53 to 98 s each on 4 vCPUs (AMD EPYC), summing to 3.6 min.", "r²SCAN single point, 5 runs (18 atoms, spin-polarised, light settings): from 41 s (150 k-points) to 53 s (256 k-points) on 16 vCPUs (AMD EPYC), summing to 3.8 min.", "r²SCAN single point with band energies (9 atoms, 9×9×9 k-mesh, bands at 163 k-points, spin-polarised): 15 s on 16 vCPUs (AMD EPYC).", "Together these used 2.4 vCPU-hours."]}}